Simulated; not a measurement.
{"formula": "ScRuIrSi2", "space_group": "I-4m2", "property": "plasma frequency and Fermi velocity", "method": {"name": "r²SCAN", "program": "The DFT code and BoltzTraP2 26.3.1", "known_error": "In our tests on 28 metals, its plasma frequencies missed the measured ones by 13% in the median and were mostly too high, most of all in the magnets Fe and FeSn, at 1.7 and 2.6 times the measured."}, "notes": ["BoltzTraP2 interpolated the bands from 264 irreducible k-points. The sums over the Fermi surface are at 300 K, without spin–orbit coupling. The plasma frequency is Drude's, unscreened. All electrons are taken to have one mean free path λ, which isn't calculated. Correlations that make electrons heavier are left out."], "structure": {"cell": {"a": 4.061, "c": 9.474}, "sites": [["Sc", "2a", 0, 0, 0], ["Ru", "2c", 0, 0.5, 0.25], ["Ir", "2d", 0, 0.5, 0.75], ["Si", "4e", 0, 0, 0.3755]], "relaxed_in": "r²SCAN", "starting_structure": "a calculated one from the Alexandria database"}, "values": {"plasma_frequency_eV": 5.0, "rms_fermi_velocity_1e5_m_per_s": 6.98, "resistivity_times_mean_free_path_1e-16_ohm_m2": 13.8, "lowest_plasma_frequency_eV": 4.4, "highest_plasma_frequency_eV": 6.01, "resistivity_times_mean_free_path_along_best_axis_1e-16_ohm_m2": 9.75, "resistivity_times_mean_free_path_along_worst_axis_1e-16_ohm_m2": 17.5}, "ground_state": {"method": "r²SCAN", "program": "dft", "energy_above_hull_meV_per_atom": 12, "magnetic_order": "none"}, "notes_on_the_results": {"notes": ["The plasma frequency is 4.40 eV in the ab plane and 6.01 along c, with a root mean square of 5.00. On their own k-mesh, these sums have 0.31 states per eV and atom at the Fermi level.", "The resistivity times λ is 17.5 × 10⁻¹⁶ Ω m² in the ab plane and 9.75 along c, with a harmonic mean of 13.8."]}, "run_times": {"this_property": ["r²SCAN single point with band energies, 3 runs (5 atoms, 600 k-points): from 13 s (bands at 100 k-points) to 21 s (bands at 320 k-points) on 4 vCPUs (AMD EPYC), summing to 52 s.", "BoltzTraP2, band interpolation and Boltzmann transport, 2 runs (5 atoms, 4 bands): 7 s (100 irreducible k-points) and 7 s (264 irreducible k-points) on 4 vCPUs (AMD EPYC).", "Together these used 4.4 vCPU-minutes."]}}